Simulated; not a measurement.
{"formula": "Nb3AlN", "space_group": "Cmcm", "property": "relaxed structure and formation energy", "method": {"name": "r²SCAN", "program": "dft", "known_error": "On compounds other than oxides and halides in our tests, it missed measured formation enthalpies by 0.06 eV per atom and volumes by 1.6% on average. Its competing phases and elements may have used any of our builds. Put on one zero, their energies agreed within 0.13 meV per atom in nine of ten, but about one magnetic run in fifty ended in another state."}, "notes": ["A learned potential took the relaxation's first steps, and DFT finished it. No distortion of lower symmetry was looked for, except any that an order of spins or orbitals brings, so the crystal may be unstable against one.", "The hull is built from a list of measured and predicted phases of these elements, in the same method. Most of those were relaxed by a learned potential and then loosely by DFT, which in a few left the potential's cell as it was.", "In our tests the cohesive energies of 22 transition metals missed by 0.4 eV per atom on average, and a compound carries its elements' errors in proportion.", "The states at the Fermi level are averaged over about 0.1 eV.", "A label such as Nb1 counts that element's sites, in the structure's order.", "The formation energy is relative to bcc Nb, fcc Al and N₂ molecules.", "Our list of phases has no other structure of this formula, so none was compared."], "values": {"formation_energy_eV_per_atom": -0.76, "energy_above_hull_meV_per_atom": 49, "cohesive_energy_eV_per_atom": 6.3, "band_gap_eV": 0.0, "states_at_fermi_level_per_eV_per_atom": 0.49, "unenhanced_sommerfeld_coefficient_mJ_per_K2_per_mol_of_atoms": 1.15, "density_g_per_cm3": 7.23, "volume_Å3_per_atom": 14.68, "magnetic_order": "none", "dimensions_of_bonding": 3, "is_polar": false, "nearest_neighbours_Å": {"Nb–N": 2.16, "Nb–Al": 2.7}, "neighbours": {"Nb1": "2 N at 2.16 Å (155° apart), 3 Al (2 at 2.70 and 1 at 3.20 Å) and 10 Nb (4 at 3.01, 4 at 3.14 and 2 at 3.25 Å)", "Nb2": "2 N at 2.19 Å (96° apart), 3 Al (2 at 2.70 and 1 at 2.78 Å) and 10 Nb at 2.95 to 3.41 Å", "Al": "9 Nb (6 at 2.70, 2 at 2.78 and 1 at 3.20 Å)", "N": "6 Nb (2 at 2.16 and 4 at 2.19 Å) [NNb₆ octahedron, angles 84 to 96°]"}, "shortest_distances_of_other_pairs_Å": {"Al–Al": 3.25}, "lowest_mixture_of_other_formulas": [{"formula": "Nb2N", "space_group": "P-31m", "share_of_atoms": 0.4, "formation_energy_eV_per_atom": -1.052, "structure_is_from": "the Materials Project"}, {"formula": "Nb3Al2N", "space_group": "P4_132", "share_of_atoms": 0.4, "formation_energy_eV_per_atom": -0.796, "structure_is_from": "the Materials Project"}, {"formula": "Nb2Al", "space_group": "P4_2/mnm", "share_of_atoms": 0.2, "formation_energy_eV_per_atom": -0.349, "structure_is_from": "the Materials Project"}], "energy_above_that_mixture_meV_per_atom": 49}, "structure": {"cell": {"a": 3.252, "b": 10.704, "c": 8.433}, "sites": [["Nb", "4c", 0, 0.0429, 0.25], ["Nb", "8f", 0, 0.3676, 0.0477], ["Al", "4c", 0, 0.7439, 0.25], ["N", "4a", 0, 0, 0]], "relaxed_in": "r²SCAN", "before_relaxation": {"source": "a calculated one from the Open Quantum Materials Database", "space_group": "Cmcm", "cell": {"a": 3.271, "b": 10.747, "c": 8.46}, "sites": [["Nb", "4c", 0, 0.0439, 0.25], ["Nb", "8f", 0, 0.3676, 0.0475], ["Al", "4c", 0, 0.7447, 0.25], ["N", "4a", 0, 0, 0]]}}, "notes_on_the_results": {"notes": ["No lower state came from starting with parallel spins."]}, "run_times": {"relaxation_and_ground_state": ["The learned potential PET-MAD, first guess at the structure, which DFT may not use (10 atoms): 11 s on 4 vCPUs (AMD EPYC).", "r²SCAN single point, 5 runs (10 atoms): from 11 s (80 k-points, spin-polarised) to 20 s (288 k-points, spin-polarised, light settings) on 4 vCPUs (AMD EPYC), summing to 79 s.", "r²SCAN relaxation (10 atoms, 288 k-points, 7 steps): 7 s on 16 vCPUs (AMD EPYC).", "r²SCAN single point with band energies (10 atoms, 288 k-points, bands at 274 k-points): 8 s on 16 vCPUs (AMD EPYC).", "Together these used 10 vCPU-minutes."]}}